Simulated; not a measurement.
{"formula": "SrPt2Au3", "space_group": "P6/mmm", "property": "relaxed structure and formation energy", "method": {"name": "r²SCAN", "program": "our DFT code", "known_error": "On alloys and other crystals with few anions or none in our tests, it missed measured formation enthalpies by 0.05 eV per atom and volumes by 1.5% on average. Its competing phases and elements may have used any of our builds. Put on one zero, their energies agreed within 0.13 meV per atom in nine of ten, but about one magnetic run in fifty ended in another state."}, "notes": ["A learned potential took the relaxation's first steps, and DFT finished it. No distortion of lower symmetry was looked for, except any that an order of spins or orbitals brings, so the crystal may be unstable against one.", "The values with spin–orbit coupling rest on a further run, with no atom moved. All the others leave it out. In our tests on six compounds, our DFT code and VASP differed by 0.01 eV per atom on average in the coupling's effect on the formation energy.", "The hull is built from a list of measured and predicted phases of these elements, in the same method. Most of those were relaxed by a learned potential and then loosely by DFT, which in a few left the potential's cell as it was.", "In our tests the cohesive energies of 22 transition metals missed by 0.4 eV per atom on average, and a compound carries its elements' errors in proportion.", "The states at the Fermi level are averaged over about 0.1 eV.", "The formation energy is relative to fcc Sr (ferromagnetic in r²SCAN, unlike the real metal; the moments lower that metal by about 8 meV per Sr atom), fcc Pt and fcc Au.", "Our list of phases has no other structure of this formula, so none was compared."], "values": {"formation_energy_eV_per_atom": -0.48, "energy_above_hull_meV_per_atom": 65, "cohesive_energy_eV_per_atom": 4.38, "band_gap_eV": 0.0, "states_at_fermi_level_per_eV_per_atom": 0.37, "unenhanced_sommerfeld_coefficient_mJ_per_K2_per_mol_of_atoms": 0.87, "density_g_per_cm3": 14.62, "volume_Å3_per_atom": 20.23, "magnetic_order": "none", "formation_energy_with_spin_orbit_eV_per_atom": -0.47, "band_gap_with_spin_orbit_eV": 0.0, "states_at_fermi_level_with_spin_orbit_per_eV_per_atom": 0.43, "dimensions_of_bonding": 3, "is_polar": false, "nearest_neighbours_Å": {"Pt–Au": 2.76, "Sr–Pt": 3.23}, "neighbours": {"Sr": "6 Pt at 3.23 Å and 12 Au at 3.58 Å", "Pt": "6 Au at 2.76 Å, 3 Sr at 3.23 Å and 3 Pt at 3.23 Å", "Au": "4 Pt at 2.76 Å, 4 Au at 2.79 Å and 4 Sr at 3.58 Å [icosahedron]"}, "lowest_mixture_of_other_formulas": [{"formula": "Sr2Pt5Au5", "space_group": "Pmmm", "share_of_atoms": 0.8, "formation_energy_eV_per_atom": -0.56, "structure_is_from": "Alexandria"}, {"formula": "SrAu5", "space_group": "P6/mmm", "share_of_atoms": 0.2, "formation_energy_eV_per_atom": -0.482, "structure_is_from": "the Materials Project"}], "energy_above_that_mixture_meV_per_atom": 65}, "structure": {"cell": {"a": 5.587, "c": 4.489}, "sites": [["Sr", "1a", 0, 0, 0], ["Pt", "2c", "1/3", "2/3", 0], ["Au", "3g", 0.5, 0, 0.5]], "relaxed_in": "r²SCAN", "before_relaxation": {"source": "a calculated one from the Alexandria database", "space_group": "P6/mmm", "cell": {"a": 5.65, "c": 4.523}, "sites": [["Sr", "1a", 0, 0, 0], ["Pt", "2c", "1/3", "2/3", 0], ["Au", "3g", 0.5, 0, 0.5]]}}, "notes_on_the_results": {"notes": ["No lower state came from starting with parallel spins."]}, "run_times": {"relaxation_and_ground_state": ["The learned potential PET-MAD, first guess at the structure, which DFT may not use (6 atoms): 14 s on 4 vCPUs (AMD EPYC).", "Our DFT code, r²SCAN single point, 5 runs (6 atoms): from 6 s (392 k-points, light settings) to 12 s (891 k-points) on 4 vCPUs, summing to 45 s.", "Our DFT code, r²SCAN relaxation (6 atoms, 441 k-points, 5 steps): 14 s on 4 vCPUs (AMD EPYC).", "Our DFT code, r²SCAN relaxation (6 atoms, 891 k-points, 5 steps): 9 s on 16 vCPUs (AMD EPYC).", "Our DFT code, r²SCAN single point with band energies (6 atoms, 441 k-points, bands at 166 k-points): 17 s on 4 vCPUs (Intel Xeon).", "Our DFT code, r²SCAN single point with density of states (6 atoms, 189 k-points, 1,512-point k-mesh for the density of states): 16 s on 4 vCPUs (AMD EPYC).", "Our DFT code, r²SCAN+SOC single point with density of states (6 atoms, 189 k-points, 1,512-point k-mesh for the density of states): 14 s on 16 vCPUs (AMD EPYC).", "Together these used 13 vCPU-minutes."]}}